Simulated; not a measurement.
{"formula": "Sr3Al2ZrO9", "space_group": "P-3m1", "property": "magnetic ground state among collinear orders", "method": {"name": "r²SCAN", "program": "dft", "known_error": "On oxides and halides that come out as metals without a U in our tests, it told rightly whether a magnet has a net moment or is an antiferromagnet in 25 of 44, and gave moments to 32 of 38 that have no magnetic order. Its competing phases and elements may have used any of our builds. Put on one zero, their energies agreed within 0.13 meV per atom in nine of ten, but about one magnetic run in fifty ended in another state."}, "notes": ["The moments are spins alone, and a site's is that within a sphere whose radius is about 0.4 of its atom's shortest bond.", "A label such as O1 counts that element's sites, in the structure's order.", "r²SCAN can give a metal moments that are too large, or that the real one lacks, and can choose the wrong order."], "caution": "Some of these results are doubtful; see the notes after them.", "values": {"magnetic_order": "ferromagnetic", "kind_of_order_is_decided_in_this_method": true, "net_moment_μB_per_formula_unit": 1.99, "magnetisation_T": 0.13, "site_moments_μB": {"O1": 0.33, "O2": 0.16}, "spin_polarisation_at_fermi_level_percent": -84, "list_of_orders": [{"order": "parallel spins", "energy_meV_per_magnetic_atom": 0}, {"order": "spins opposed in none of the O1–O1 pairs at 2.77 Å, none at 4.79 Å, none at 5.53 Å and all at 6.79 Å", "energy_meV_per_magnetic_atom": 6.7}, {"order": "spins opposed in none of the O1–O1 pairs at 2.77 Å, all at 4.79 Å, 2/3 at 5.53 Å and none at 6.79 Å (0.2 μB on only 2/3 of the O)", "energy_meV_per_magnetic_atom": 17.6}, {"order": "spins opposed in 1/3 of the O1–O1 pairs at 2.77 Å, 2/3 at 4.79 Å, 2/3 at 5.53 Å and all at 6.79 Å (0.2 μB on O)", "energy_meV_per_magnetic_atom": 19.6}]}, "structure": {"cell": {"a": 5.533, "c": 6.79}, "sites": [["Sr", "1a", 0, 0, 0], ["Sr", "2d", "1/3", "2/3", 0.3237], ["Al", "2d", "1/3", "2/3", 0.8386], ["Zr", "1b", 0, 0, 0.5], ["O", "3e", 0.5, 0, 0], ["O", "6i", 0.1739, 0.8261, 0.6796]], "relaxed_in": "r²SCAN", "starting_structure": "a calculated one from the Alexandria database"}, "ground_state": {"method": "r²SCAN", "program": "dft", "energy_above_hull_meV_per_atom": 87}, "notes_on_the_results": {"notes": ["By their coarse meshes of k-points, the list's energies can be several meV off.", "The polarisation is averaged over about 0.1 eV, and is negative since it favours the minority spin.", "This is the lowest state found from eight collinear starts. The list's distances and energies, per magnetic atom, are from rougher runs with fewer k-points, on the structure relaxed from parallel spins. With the full k-points, and relaxed only where that promised a gain, the best other state lies 6.3 meV per magnetic atom higher. The list leaves out further states, from +23 up. The atoms that count as magnetic here are 1/3 of the O.", "The ground state's Fermi level lies about 0.6 eV below a gap of about 4.7 eV, with 2 holes between them for every 15 atoms. The majority spin has a gap of 5.40 eV, with the Fermi level within 0.05 eV of its lower edge. The crystal's carriers and moments are those of holes in its anions' p bands. A functional without exact exchange spreads such holes too far, and so can a hybrid on the same symmetric structure. A real crystal would probably trap them, on single anions or in bonds between two, and not be a magnetic metal."]}}